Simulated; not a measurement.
{"reaction": "ZrI → Zr + I", "what": "Loss of I from zirconium monoiodide as a radical, in the gas", "about": "Each species is calculated as one uncharged molecule in vacuum, in its lowest form found, whatever its form in a real solid, liquid or vapour. Molecules are chosen to fill series, and some have never been made.", "series": ["Loss of I from MI as a radical, in the gas", "Loss of X from ZrX as a radical, in the gas", "Loss of I from ZrIₙ as a radical, in the gas"], "method": {"program": "The DFT code, in Gaussian basis sets, with all electrons and scalar relativity (X2C).", "structures": "Shapes, conformers and spins were searched with the learned potential OrbMol-v2. The lowest few of each spin were then relaxed in PBE0-D3(BJ), which also gave the harmonic vibrations. That used x2c-TZVPPall on C and H, and the energies' basis on other atoms.", "energies": "Single points on those structures, each with a search for lower electronic states, in x2c-TZVPPall (quadruple zeta from K on) with added diffuse functions, and with no counterpoise correction. Open shells are unrestricted, and so is a singlet where that lowers it. Each species has the spin that is lowest in ωB97M-V, which is the main method. ωB97M(2) is a double hybrid. Its second-order term can fail badly for a partly filled d shell, above all in the first row.", "CCSD(T)": "On restricted Hartree–Fock orbitals, in x2c-TZVPPall, plus MP2's change on going to x2c-QZVPPall with added diffuse functions. Hf to Hg instead have cc-pwCVTZ-PP and cc-pwCVQZ-PP, with core potentials. The valence is correlated, with any shells just under it, and the rest is frozen. It isn't extrapolated to a complete basis.", "thermal_terms": "An ideal gas at 1 bar, of rigid rotors with PBE0-D3(BJ)'s unscaled harmonic vibrations. The entropy of modes under about 100 cm⁻¹ is damped by Grimme's formula. Only one conformer counts, so entropies and free energies of floppy molecules are rough. All the methods share these terms, and the spin–orbit shift.", "charges_and_bond_orders": "Intrinsic charges and spin populations come from the DFT code's own form of intrinsic atomic orbitals, and bond orders are Wiberg–Mayer indices in similar orbitals.", "spin_orbit_coupling": "Only degenerate radicals' first-order lowering is counted, from their PBE0 orbitals, or for a free atom from the DFT code's built-in PBE atom."}, "check_against_measurements": "This reaction counts as unchecked, as the check had too few cases like it. On 30 measured transition metals' bond enthalpies (nearly all to F, Cl or methyl, and none of them to Zr or Hf), ωB97M-V is off by a mean of 18 kJ/mol (4.8%), and passes the marks that were set beforehand.", "check_of_the_search": "Of 139 random reactions that were searched again, with 2.5 times the effort and other random starts, 0 of 263 species and 2 of 32 saddles came out over 4 kJ/mol lower. The largest fall in a barrier was 41 kJ/mol (13%). The reaction enthalpies moved by a mean of 0.1 kJ/mol (0.04%). That leaves out 1 whose repeat hadn't ended.", "doubts": ["ZrI has a degenerate ground state, whose spin–orbit lowering (about 8 kJ/mol to first order) is treated only roughly, and may be missed in part or wholly. Every method shares that error.", "Zr has a degenerate ground state, whose spin–orbit lowering (about 9 kJ/mol to first order) is treated only roughly, and may be missed in part or wholly. Every method shares that error.", "Some of these results are doubtful; see the notes after them."], "products_less_reactants": {"enthalpy_at_298_K_kJ_per_mol": {"ωB97M-V": 301.7, "PBE0-D3(BJ)": 348.8, "r²SCAN-D4": 353.1, "ωB97M(2)": 314.6, "CCSD(T)": 299.3}, "agreement": "The 5 values agree on its sign. They span 54 kJ/mol, or 18% of ωB97M-V's.", "its_parts_kJ_per_mol": {"ωB97M-V electronic energy": 333.6, "spin–orbit shift": -32.8, "PBE0-D3(BJ) zero-point energy": -1.3, "heating to 298 K": 2.2}, "PBE0-D3(BJ)_entropy_at_298_K_J_per_mol_K": 89, "ωB97M-V_Gibbs_energy_at_1_bar_kJ_per_mol": {"298 K": 275, "500 K": 257, "700 K": 238}, "D3(BJ)_dispersion's_part_of_PBE0's_value_kJ_per_mol": 5.3}, "the_broken_bond_in_PBE0-D3(BJ)": {"ligand": "I", "distances_Å": {"Zr–I": 2.719}, "bond_order": 1.1, "relaxed_force_constant_N_per_m": 140, "ligand's_intrinsic_charge_e": -0.37, "ligand's_Bader_charge_e": -0.63, "electronic_energy_to_part_the_unrelaxed_fragments_kJ_per_mol": 378, "their_relaxation_afterwards_kJ_per_mol": {"the rest": 0, "the ligand": 0}}, "ceilings_on_the_rate": {"method": "A rough ceiling, as no path was searched: the equilibrium constant, times the rate at which the two products would rejoin if every collision of hard spheres 5 Å across did so, and at most kT/h. A barrier to rejoining, a change of spin or the need to line up makes the real rate lower, perhaps by powers of ten. It's the forward rate alone, in the high-pressure limit, so a small molecule at a reactor's pressure can be far slower, and a surface far faster. The rates aren't checked against measurements, and an error of 10 kJ/mol changes one 8-fold at 300 °C. The methods share their entropies, whose error can be tenfold too, and isn't in the spread.", "200 °C": {"log10_of_the_rate_per_s": {"ωB97M-V": -18.9, "PBE0-D3(BJ)": -24.1, "r²SCAN-D4": -24.6, "ωB97M(2)": -20.3, "CCSD(T)": -18.6}, "spread_across_methods_in_powers_of_ten": 5.9, "in_ωB97M-V": {"set_by": "the products' parting", "ΔH_kJ_per_mol": 303, "log10_of_the_prefactor_of_exp(−ΔH/RT)_per_s": 14.5}}, "300 °C": {"log10_of_the_rate_per_s": {"ωB97M-V": -13.1, "PBE0-D3(BJ)": -17.4, "r²SCAN-D4": -17.8, "ωB97M(2)": -14.3, "CCSD(T)": -12.9}, "spread_across_methods_in_powers_of_ten": 4.9, "in_ωB97M-V": {"set_by": "the products' parting", "ΔH_kJ_per_mol": 303, "log10_of_the_prefactor_of_exp(−ΔH/RT)_per_s": 14.5}}, "400 °C": {"log10_of_the_rate_per_s": {"ωB97M-V": -9.0, "PBE0-D3(BJ)": -12.7, "r²SCAN-D4": -13.0, "ωB97M(2)": -10.0, "CCSD(T)": -8.8}, "spread_across_methods_in_powers_of_ten": 4.2, "in_ωB97M-V": {"set_by": "the products' parting", "ΔH_kJ_per_mol": 304, "log10_of_the_prefactor_of_exp(−ΔH/RT)_per_s": 14.5}}}, "species": [{"species": "ZrI", "name": "zirconium monoiodide", "formula": "IZr", "spin": "quartet", "⟨S²⟩_in_ωB97M-V": 3.754, "spins_tried": ["doublet", "quartet"], "electronic_energies_of_other_low_spins_over_this_one_kJ_per_mol": {"broken-symmetry doublet (a mixture of spins, with ⟨S²⟩ = 1.27 in ωB97M-V)": {"ωB97M-V": 12.1, "PBE0-D3(BJ)": 26.2, "r²SCAN-D4": 26.6, "ωB97M(2)": 17.1}}, "starts_relaxed": {"by the learned potential": 18, "by DFT, until clearly higher": 2}, "in_PBE0-D3(BJ)": {"bonds_to_the_centre": [{"ligand": "I", "count": 1, "distances_Å": {"Zr–I": 2.719}, "bond_order": 1.1, "relaxed_force_constant_N_per_m": 140, "ligand's_intrinsic_charge_e": -0.37}], "centre's_charge_e": {"intrinsic": 0.37, "Bader": 0.63}, "centre's_intrinsic_spin_population": 3.01, "dipole_moment_D": 4.14, "highest_filled_level_eV": -5.02, "orbital_gap_eV": 2.93, "zero_point_energy_kJ_per_mol": 1.3, "entropy_at_298_K_J_per_mol_K": 272, "strongest_harmonic_infrared_bands_[cm⁻¹,km/mol]": [[212, 16]], "atoms_Å": "Zr 0.000 0.000 0.000; I -2.633 -0.219 -0.645"}}, {"species": "Zr", "name": "zirconium atom", "formula": "Zr", "spin": "triplet", "⟨S²⟩_in_ωB97M-V": 2.003, "spins_tried": ["singlet", "triplet", "quintet"], "electronic_energies_of_other_low_spins_over_this_one_kJ_per_mol": {"quintet": {"ωB97M-V": 36.9, "PBE0-D3(BJ)": -5.9, "r²SCAN-D4": -18.3, "ωB97M(2)": 46.5}, "broken-symmetry singlet (a mixture of spins, with ⟨S²⟩ = 1.00 in ωB97M-V)": {"ωB97M-V": 29.2, "PBE0-D3(BJ)": 21.2, "r²SCAN-D4": 18.5, "ωB97M(2)": 30.2}}, "in_PBE0-D3(BJ)": {"centre's_intrinsic_spin_population": 2.0, "dipole_moment_D": 0.0, "highest_filled_level_eV": -4.56, "orbital_gap_eV": 2.56, "zero_point_energy_kJ_per_mol": 0.0, "entropy_at_298_K_J_per_mol_K": 181, "atoms_Å": "Zr 0.000 0.000 0.000"}}, {"species": "I", "name": "iodine atom", "formula": "I", "smiles": "[I]", "spin": "doublet", "⟨S²⟩_in_ωB97M-V": 0.753}], "notes_on_the_results": {"doubts": ["The methods disagree on the spin of Zr: the quintet is lower in PBE0-D3(BJ) and r²SCAN-D4. Every value is for the triplet."]}, "run_times": ["search over shapes, conformers and spins, with the learned potential OrbMol-v2 (2 atoms): 12 s on 4 vCPUs (AMD EPYC).", "PBE0-D3(BJ) relaxations and vibrations, in the DFT code, 3 runs (1 to 2 atoms): 6 to 473 s each on 4 vCPUs (AMD EPYC).", "single points in four functionals, with PBE0's charges and bond orders, in the DFT code, 6 runs (1 to 2 atoms): 7 to 271 s each on 4 vCPUs (AMD EPYC).", "PBE0 single points without and with spin–orbit coupling, in the DFT code, 3 runs (1 to 2 atoms): 4 to 57 s each on 4 vCPUs (AMD EPYC).", "CCSD(T) in a triple-zeta basis, and MP2 in a quadruple-zeta one, in the DFT code (2 atoms): 166 s on 8 vCPUs (AMD EPYC).", "CCSD(T) in a triple-zeta basis, and MP2 in a quadruple-zeta one, in the DFT code, 2 runs (1 atoms): 5 to 26 s each on 4 vCPUs (AMD EPYC).", "PBE0-D3(BJ) single points of the two unrelaxed fragments, in the DFT code (1 atoms): 15 s on 4 vCPUs (AMD EPYC)."]}